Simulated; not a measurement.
{"formula": "KAgAuBr6", "space_group": "P1", "property": "refractive index and optical absorption", "method": {"name": "r²SCAN+rVV10 by independent particles, moved to HSE06's gap, without excitons, local fields, phonons or spin–orbit coupling", "program": "dft", "known_error": "We have no test on magnets, and in our tests on 54 other crystals with direct gaps over 1.2 eV, it missed the refractive index measured below the gap by 3% on average."}, "notes": ["In a magnet one shift for all transitions is crude, and those within an ion's own shell, which colour many such crystals, are missing. If p, d or f levels of Au form a band edge, spin–orbit coupling mixes them, which can brighten a weak or forbidden transition, though not one that parity forbids, and can shrink the spread between polarisations.", "The onsets share the error of HSE06's gap. We have no test on such magnets, and in our tests on 44 magnetic insulators of 3d metals HSE06 missed the measured gap by 0.7 eV on average.", "Coordinates of k are in the reciprocal axes of the conventional cell.", "The remaining notes are on the crystal's structure and ground state.", "r²SCAN+rVV10 can choose the wrong magnetic order, or give one to a crystal that really has none."], "caution": "Some of these results are doubtful; see the notes after them.", "values": {"refractive_index_at_long_wavelengths": 2.37, "electronic_permittivity": 5.79, "refractive_index_at_589_nm": 2.33, "refractive_index_at_589_nm_by_polarisation": {"at 48° from b": 1.77, "at 52° from a": 2.33, "at 33° from c": 2.88}, "birefringence_at_long_wavelengths": 1.013, "birefringence_at_589_nm": 1.111, "abbe_number": null, "onset_of_direct_absorption_at_1_per_μm_eV": 1.48, "onset_above_band_gap_eV": 0.45, "onset_of_direct_absorption_at_10_per_μm_eV": 1.61, "direct_absorption_at_589_nm_per_μm": 14, "efficiency_of_an_ideal_solar_cell_0.5_μm_thick_by_direct_absorption_percent": 19.8}, "structure": {"cell": {"a": 6.435, "b": 6.959, "c": 7.503, "alpha": 82.55, "beta": 105.49, "gamma": 115.61}, "sites": [["K", "1a", 0, 0, 0], ["Ag", "1a", 0.7494, 0.3669, 0.2485], ["Au", "1a", 0.417, 0.4286, 0.5609], ["Br", "1a", 0.1247, 0.5897, 0.1411], ["Br", "1a", 0.3862, 0.1289, 0.393], ["Br", "1a", 0.4596, 0.7072, 0.7509], ["Br", "1a", 0.5623, 0.1356, -0.0387], ["Br", "1a", 0.8031, 0.652, 0.487], ["Br", "1a", 1.0141, 0.2125, 0.5973]], "relaxed_in": "r²SCAN+rVV10", "starting_structure": "a calculated one from the Alexandria database"}, "ground_state": {"method": "r²SCAN+rVV10", "program": "dft", "energy_above_hull_meV_per_atom": 77, "magnetic_order": "ferromagnetic", "kind_of_order_is_decided_in_this_method": false}, "notes_on_the_results": {"notes": ["Every transition is moved up by 0.63 eV, which makes the least direct gap 1.48 eV, as in HSE06. The band gap in HSE06 is 1.03 eV, and without a phonon or the flip of a spin nothing is absorbed between the two.", "The transition across r²SCAN+rVV10's least direct gap, at the zone-boundary point k = (0.5, 0, −0.5), is weak: its Kane energy 2|p|²/m is 0.33 eV, as a mean over polarisations. The first transition at that point whose mean Kane energy is 1 eV or more lies 3.07 eV higher.", "Some polarisation reaches 1 per μm at 1.48 eV, and at 1.59 eV all of them do, a spread of 0.11 eV. The first polarisation lies at 24° from b and the last at 54° from c, 82° apart.", "Up to 8 eV, the mean ε₂, smoothed by 0.1 eV, has peaks of 7.2 at 1.7 eV, 4.3 at 2.3 eV and 2.4 at 4.7 eV.", "Light of 589 nm lies above the direct gap, so the index there is the real part of a complex one, which we haven't tested and which can change fast with the wavelength. The mean index rises by 0.3575 from 656 to 486 nm, for an Abbe number of 3.7, which doesn't count, since the crystal absorbs at or near those wavelengths.", "The mean indices, the absorption, its onsets and the efficiency are from n and k averaged over the three principal polarisations, whose permittivities are the eigenvalues of the complex tensor. The electronic permittivity is the mean of those eigenvalues in the static limit, and so needn't be the mean index squared. At 589 nm the three polarisations have indices of 1.79, 2.32 and 2.88, and coefficients 4πk/λ of 3.1, 11 and 28 per μm. The principal polarisations aren't all linear here, so their indices differ from those of linear ones, which give the birefringence. The onsets that are given for single polarisations are for linear ones, which needn't be these. Where the polarisations differ much, a real film or powder can be far from their mean, depending on its grains' size and orientation.", "Sunlight (AM1.5G) offers 46.5 mA/cm² above the band gap of 1.03 eV, of which a film 500 nm thick on a mirror, with no reflection at its front, absorbs 29.5 by direct transitions. With only the radiative loss of a perfect absorber with that gap, a film's efficiency would be 19.8%.", "The remaining notes are on the crystal's structure and ground state.", "The crystal's relaxation moved far from the starting structure.", "The magnetic order is undecided, since the lowest states are too close to rank with confidence.", "In r²SCAN+rVV10, a gap as narrow as this crystal's is often half the real one, or less."]}, "run_times": {"this_property": ["HSE06 single point with band energies (9 atoms, 36 k-points, bands at 10 k-points, spin-polarised): 1.7 min on 16 vCPUs (Intel Xeon).", "r²SCAN+rVV10 single point with independent-particle optics (9 atoms, 180 k-points, 96 bands, k·p interpolation between the k-points, spin-polarised): 1.9 min on 16 vCPUs (Intel Xeon).", "r²SCAN+rVV10 single point with independent-particle optics (9 atoms, 180 k-points, 1 k-point for the optics, 16 empty bands, spin-polarised): 2.7 min on 16 vCPUs (Intel Xeon).", "Together these used 1.7 vCPU-hours."]}}